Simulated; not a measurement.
{"formula": "Pd9Au2In", "space_group": "P4/mmm", "property": "optical response and colour of a metal", "method": {"name": "r²SCAN", "program": "dft", "known_error": "In our tests on 21 metals, its reflectance near 633 nm missed the measured one by 4 percentage points in the median, but by 19 to 28 in copper, TiN and AuAl₂, and in an earlier test by 38 in VN."}, "notes": ["The spectrum is that of independent particles, without local fields or spin–orbit coupling. The free electrons' damping isn't calculated, but taken as 0.1 eV. The transitions between bands are smeared by 0.1 eV, and their lifetimes, which would smooth peaks and dips, are left out.", "A reflectance is a flat surface's at normal incidence, and the colour is that of its mirror reflection in daylight. They and ε are means over polarisations. The film is free-standing and has that mean ε, and the sunlight is AM1.5G. The sphere is far smaller than the wavelength, and a value for a range is a mean over photon energy.", "The lowest plasmon is taken as the first energy at which ε₁ rises through zero with an ε₂ under 2, or under 5 if that zero is sharp."], "structure": {"cell": {"a": 3.983, "c": 11.847}, "sites": [["Pd", "1a", 0, 0, 0], ["Pd", "2e", 0, 0.5, 0.5], ["Pd", "2g", 0, 0, 0.3338], ["Pd", "4i", 0, 0.5, 0.1668], ["Au", "2h", 0.5, 0.5, 0.334], ["In", "1c", 0.5, 0.5, 0]], "relaxed_in": "r²SCAN", "starting_structure": "a calculated one from the Alexandria database"}, "values": {"unscreened_plasma_energy_of_free_electrons_eV": 5.03, "least_unscreened_plasma_energy_over_polarisations_eV": 4.58, "polarisation_of_plasmon_and_onset": "across c", "lowest_plasmon_eV": null, "interband_onset_eV": null, "reflectance_percent": {"450 nm": 57, "550 nm": 63, "633 nm": 67, "650 nm": 67}, "permittivity_at_633_nm": {"ε1": -11, "ε2": 17}, "interband_ε2": {"0.5 eV": 119, "0.75 eV": 53, "1 eV": 37, "1.25 eV": 30, "1.5 eV": 23, "2 eV": 16, "3 eV": 9.6, "5 eV": 5.1}, "plasmonic_quality_−ε1/ε2_at_633_nm": 0.66, "colour_CIELAB": {"L*": 84, "a*": 0, "b*": 6, "C*": 6}, "sunlight_absorbed_by_an_opaque_piece_percent": 30, "daylight_through_a_10_nm_film_percent": 27, "width_of_hyperbolic_range_eV": 0.0, "absorption_of_a_small_sphere_in_water_um2_per_um3": {"400 to 700 nm": 20, "700 to 1350 nm": 3.9}, "mean_interband_ε2_from_800_to_2500_nm": 45}, "ground_state": {"method": "r²SCAN", "program": "dft", "energy_above_hull_meV_per_atom": 10, "magnetic_order": "none"}, "notes_on_the_results": {"notes": ["The free electrons' plasma energy is 5.03 eV (5.2 across c and 4.6 along c). The plasmon is given for light polarised across c, where the crystal conducts best. That polarisation's ε₁ first rises through zero at 6.94 eV, but with an ε₂ of 2.9 that is too damped to count as a plasmon. With such a loss a zero counts only if its width is under a fifth of its energy, and this one's width is 6.86 eV. That polarisation has no plasmon up to 24 eV.", "For light polarised across c, the ε₂ of the transitions between bands is already over 1 at 0.3 eV, the lowest energy that is looked at, so no onset is given.", "The absorption of a small sphere of it in water has no strong, clear peak between 0.5 and 5 eV, but rises to 93 μm² per μm³ by 5 eV. The sphere's plasmon needs ε₁ near −3.5 and a small ε₂.", "From 6.95 eV to 7.04 eV, ε₁ is negative for one polarisation and positive for another. But to count as hyperbolic it has to be larger in size than ε₂ in both, and no such range is 0.05 eV wide. Within that stretch it comes nearest at 6.99 eV, where ε is 0.04 + 2.9i across c and −0.04 + 3.0i along c."]}, "run_times": {"this_property": ["r²SCAN single point with independent-particle optics (12 atoms, 324 k-points, 162-point k-mesh for the optics, 210 bands, k·p interpolation between the k-points): 4.1 min on 4 vCPUs (Intel Xeon)."]}}